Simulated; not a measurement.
{"formula": "Li2MnSnS4", "space_group": "Pc", "property": "electronic permittivity and Born charges", "method": {"name": "HSE06 perturbation theory, with the ions held, on the structure from r²SCAN, in its magnetic order", "program": "dft", "known_error": "In our tests of HSE06 on 15 magnetic insulators, beside four in which it gave no value or didn't finish, the electronic permittivity was typically 6% from the measured one, and no crystal's mean error was much over 10%, except in two compounds of Eu, whose values were 20 and 51% too high."}, "notes": ["The indices and the reflectance, at normal incidence, hold well below the gap and above the vibrations, and the polarisability is by Clausius and Mossotti's relation. A single permittivity is a mean over directions, and the single index and the reflectance follow from the mean electronic permittivity. The principal indices are listed lowest first, and the birefringence is their spread.", "Tensors have x along a and y in the plane of a and b, and a Born tensor is that of the atom at its site's listed position, with a row for each direction of the field. An element's sites are numbered in the structure's order.", "The structure's stability wasn't tested in HSE06.", "The values leave out spin–orbit coupling.", "The remaining notes are on the crystal's structure and ground state.", "r²SCAN can choose the wrong magnetic order, or give one to a crystal that really has none."], "caution": "Some of these results are doubtful; see the notes after them.", "values": {"electronic_permittivity": 4.41, "refractive_index": 2.1, "principal_refractive_indices": [2.07, 2.108, 2.122], "birefringence": 0.051, "reflectance_below_the_gap": 0.126, "electronic_polarisability_Å3_per_formula_unit": 22.5, "electronic_permittivity_tensor": [[4.5, 0, 0.01], [0, 4.44, 0], [0.01, 0, 4.29]], "born_charges_e": [{"site": "Li1", "mean": 1.06, "tensor": [[1.07, -0.18, 0.05], [0.09, 0.94, -0.08], [-0.05, 0.02, 1.18]]}, {"site": "Li2", "mean": 1.05, "tensor": [[1.06, -0.03, -0.16], [0, 1.06, -0.21], [0.17, 0.09, 1.03]]}, {"site": "Mn", "mean": 1.92, "tensor": [[1.98, -0.2, 0.33], [0.06, 2.04, 0.37], [-0.34, -0.2, 1.73]]}, {"site": "Sn", "mean": 2.98, "tensor": [[3.14, 0.13, -0.26], [-0.07, 2.94, 0.32], [0.28, -0.16, 2.88]]}, {"site": "S1", "mean": -1.73, "tensor": [[-2.22, 0.12, -0.24], [0.09, -1.36, 0.05], [-0.27, 0.18, -1.61]]}, {"site": "S2", "mean": -1.76, "tensor": [[-2.01, -0.11, 0.34], [-0.12, -1.43, 0.09], [0.33, 0.32, -1.83]]}, {"site": "S3", "mean": -1.74, "tensor": [[-1.51, -0.05, 0.07], [-0.12, -2.15, -0.22], [0.05, -0.3, -1.56]]}, {"site": "S4", "mean": -1.78, "tensor": [[-1.51, 0, -0.14], [0.03, -2.02, -0.28], [-0.18, -0.41, -1.81]]}]}, "structure": {"cell": {"a": 6.451, "b": 6.847, "c": 10.274, "beta": 128.74}, "sites": [["Li", "2a", 0, 0.1607, 0], ["Li", "2a", 0.2514, 0.332, 0.7531], ["Mn", "2a", 0.7458, 0.3294, 0.2491], ["Sn", "2a", 0.4971, 0.1702, 0.5012], ["S", "2a", 0.1221, 0.1771, 0.4997], ["S", "2a", 0.3752, 0.3303, 0.2537], ["S", "2a", 0.6216, 0.1611, 1.0027], ["S", "2a", 0.8648, 0.3363, 0.7467]], "relaxed_in": "r²SCAN", "starting_structure": "a calculated one from the Materials Project"}, "ground_state": {"method": "r²SCAN", "program": "dft", "energy_above_hull_meV_per_atom": 0, "magnetic_order": "antiferromagnetic"}, "notes_on_the_results": {"notes": ["Those differ slightly, which adds to the error of any difference between the runs, and can by itself fail a check.", "The field's k-mesh was a little too coarse. So HSE06's response is corrected by half of the change that PBEsol+U shows from that mesh to a converged one, since HSE06's electronic permittivity changed by about that share in our tests. Uncorrected, the mean electronic permittivity is 4.34.", "The remaining notes are on the crystal's structure and ground state.", "Without a U, the gap in r²SCAN of a compound with moments on an open d shell can be several times too narrow."]}, "run_times": {"this_property": ["HSE06 single point (32 atoms, 8 k-points, spin-polarised): 1.7 min on 16 vCPUs (Intel Xeon).", "HSE06 DFPT permittivity and Born charges with their ground state (32 atoms, 8 k-points, spin-polarised): 68 min on 32 vCPUs (Intel Xeon).", "PBEsol+U single point (32 atoms, 16 k-points, spin-polarised): 37 s on 4 vCPUs (AMD EPYC).", "PBEsol+U single point (32 atoms, 60 k-points, spin-polarised): 39 s on 16 vCPUs (Intel Xeon).", "PBEsol+U single point with band energies, 2 runs (32 atoms, 60 k-points, spin-polarised): 41 s (bands at 5 k-points) and 83 s (bands at 58 k-points) on 16 vCPUs (Intel Xeon).", "PBEsol+U DFPT permittivity and Born charges with their ground state (32 atoms, 8 k-points, spin-polarised): 5.5 min on 16 vCPUs (Intel Xeon).", "PBEsol+U DFPT permittivity and Born charges with their ground state (32 atoms, 3×3×3 k-mesh, further k-points of its own for the field's response, spin-polarised): 2.5 min on 16 vCPUs (Intel Xeon).", "Together these used 40 vCPU-hours."]}}